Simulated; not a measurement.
{"formula": "KZnP", "space_group": "P6_3/mmc", "property": "elastic stiffness", "method": {"name": "r²SCAN, from the stresses under strains of about 1% with the atoms relaxed, at 0 K", "program": "dft", "known_error": "In our tests of r²SCAN on semiconductors and insulators without moments, the bulk modulus was typically 6% from the measured one (167 crystals), and the shear modulus 4%, mostly too high (57)."}, "notes": ["The constants are the independent ones, in Voigt's notation, with x along a and y in the plane of a and b.", "The first three moduli are a polycrystal's, as Hill's means of Reuss's and Voigt's bounds, and they give the sound speeds and the Debye temperature. The hydrostatic bulk modulus is a single crystal's, in the limit of zero pressure. The minimum conductivity is Cahill's estimate of what vibrations alone would carry in the same solid fully disordered, at high temperature, and isn't the crystal's.", "An elastically stable crystal can still have unstable vibrations.", "The remaining notes are on the crystal's structure and ground state.", "The gap in r²SCAN is typically 20 to 30% too narrow, by our tests."], "values": {"bulk_modulus_GPa": 41.6, "shear_modulus_GPa": 30.4, "young_modulus_GPa": 73.4, "poisson_ratio": 0.21, "elastically_stable": true, "elastic_constants_GPa": {"C11": 126, "C12": 32.9, "C13": 11.1, "C33": 53.5, "C44": 18.9}, "density_g_per_cm3": 3.1, "hydrostatic_bulk_modulus_GPa": 37.2, "bulk_modulus_bounds_GPa": [37.2, 46.1], "shear_modulus_bounds_GPa": [27.4, 33.4], "universal_anisotropy_index": 1.3, "bulk_over_shear_modulus": 1.37, "young_moduli_along_x_y_z_GPa": [116, 116, 51.9], "linear_compressibilities_along_x_y_z_per_TPa": [5.15, 5.15, 16.6], "longitudinal_sound_speed_km_per_s": 5.15, "transverse_sound_speed_km_per_s": 3.13, "mean_sound_speed_km_per_s": 3.46, "debye_temperature_K": 356, "minimum_lattice_thermal_conductivity_W_per_m_K": 0.76}, "structure": {"cell": {"a": 4.061, "c": 10.148}, "sites": [["K", "2a", 0, 0, 0], ["Zn", "2c", "1/3", "2/3", 0.25], ["P", "2d", "1/3", "2/3", 0.75]], "relaxed_in": "r²SCAN", "starting_structure": "a measured one from the Crystallography Open Database"}, "ground_state": {"method": "r²SCAN", "program": "dft", "energy_above_hull_meV_per_atom": 0, "magnetic_order": "none"}, "run_times": {"this_property": ["r²SCAN relaxation in a fixed cell for the elastic constants, 4 runs (6 atoms, 147 k-points): from 7 s (1 step) to 17 s (3 steps) on 4 vCPUs (AMD EPYC), summing to 49 s."]}}